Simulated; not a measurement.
{"formula": "GaAlBi2", "space_group": "I-42d", "property": "plasma frequency and Fermi velocity", "method": {"name": "r²SCAN+rVV10", "program": "The DFT code and BoltzTraP2 26.3.1", "known_error": "In our tests on 28 metals, its plasma frequencies missed the measured ones by 13% in the median and were mostly too high, most of all in the magnets Fe and FeSn, at 1.7 and 2.6 times the measured."}, "caution": "Some of these results are doubtful; see the notes after them.", "values": {"plasma_frequency_eV": null, "rms_fermi_velocity_1e5_m_per_s": null, "resistivity_times_mean_free_path_1e-16_ohm_m2": null}, "structure": {"cell": {"a": 6.332, "c": 12.664}, "sites": [["Ga", "4a", 0, 0, 0], ["Al", "4b", 0, 0, 0.5], ["Bi", "8d", 0.2483, 0.25, 0.125]], "relaxed_in": "r²SCAN+rVV10", "starting_structure": "a calculated one from the Alexandria database"}, "ground_state": {"method": "r²SCAN+rVV10", "program": "dft", "energy_above_hull_meV_per_atom": 19, "magnetic_order": "none"}, "notes_on_the_results": {"notes": ["BoltzTraP2 interpolated the bands from 1352 irreducible k-points. The sums over the Fermi surface are at 300 K, without spin–orbit coupling. The plasma frequency is Drude's, unscreened. All electrons are taken to have one mean free path λ, which isn't calculated. Correlations that make electrons heavier are left out. The figures below failed a check, so they are only a guide, and aren't given as values.", "The plasma frequency is 0.18 eV in the ab plane and 0.19 along c, with a root mean square of 0.18. The root-mean-square velocity is 4.52 × 10⁵ m/s. On their own k-mesh, these sums have 0.002 states per eV and atom at the Fermi level.", "The resistivity times λ is 8300 × 10⁻¹⁶ Ω m² in the ab plane and 8000 along c, with a harmonic mean of 8200. A product of over 999 isn't given as a value, since it is only rough, and the k-mesh's noise can make it far too low.", "With under 0.02 states per eV and atom at the Fermi level the sums are unsure, since the k-meshes may miss or misjudge such small pockets of carriers. The valence and conduction bands overlap by next to nothing, if at all, so the number of carriers depends strongly on the temperature.", "A plasma frequency under 0.2 eV may be mostly the k-mesh's noise.", "The remaining notes are on the crystal's structure and ground state.", "The ground state's bands, in r²SCAN+rVV10, touch or overlap only slightly, and that functional can close a real gap.", "Spin–orbit coupling takes the ground state's density of states at the Fermi level from 0.00 to 0.03 per eV per atom."]}, "run_times": {"this_property": ["r²SCAN+rVV10 single point with band energies, 5 runs (8 atoms, 200 k-points): from 25 s (bands at 38 k-points) to 85 s (bands at 210 k-points) on 4 vCPUs, summing to 4.0 min.", "r²SCAN+rVV10 single point with band energies, 4 runs (8 atoms, 200 k-points): from 12 s (bands at 320 k-points) to 2.9 min (bands at 1,352 k-points) on 16 vCPUs, summing to 3.6 min.", "BoltzTraP2, band interpolation and Boltzmann transport, 5 runs (8 atoms, 4 bands): from 3 s (38 irreducible k-points) to 12 s (1,352 irreducible k-points) on 4 vCPUs (AMD EPYC), summing to 30 s.", "Together these used 76 vCPU-minutes."]}}